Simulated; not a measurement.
{"formula": "Li4Be3(PO4)3Cl", "space_group": "P-43n", "property": "Raman spectrum", "method": {"name": "harmonic modes at Γ, from force constants, Born charges and Raman tensors by perturbation theory in r²SCAN, with Placzek's formula for a powder's areas at 532 nm and 300 K, off resonance", "program": "The DFT code, with our own scripts for the modes, their symmetries and their areas", "known_error": "In our tests on 40 insulators, half of 110 measured Raman lines were met within 1.4%, and nine in ten within 7%; the line of largest area was the one that is measured strongest in 8 of 10 crystals (whose spectra we took from memory), and no efficiency was set against a measured one."}, "notes": ["Strongest means of largest area. Widths aren't calculated, and a narrow line may stand taller.", "Only a few kinds of bond are examined in naming a mode's motion, so it may also stretch others.", "Polar modes are given at their transverse frequencies, with only the Raman area that is scattered within about 15 cm⁻¹ of those. Their longitudinal and oblique waves scatter at other frequencies, and are left out of the lines, the total and the shares.", "Stability away from Γ wasn't calculated.", "The remaining notes are on the crystal's structure and ground state.", "The gap in r²SCAN is typically 20 to 30% too narrow, by our tests."], "values": {"lines_allowed_by_symmetry": 32, "strongest_line_cm-1": 1004, "strongest_line_percent_of_area": 51, "strongest_line_efficiency_1e-9_per_cm_per_sr": 31, "total_efficiency_1e-9_per_cm_per_sr": 60, "lines": [{"frequency_cm-1": 132, "symmetry": "T2", "area_percent_of_strongest": "<1", "kinetic_energy_and_motion": "Cl 78%"}, {"frequency_cm-1": 150, "symmetry": "T2", "area_percent_of_strongest": "<1", "kinetic_energy_and_motion": "O 64%, P 24%"}, {"frequency_cm-1": 181, "symmetry": "T2", "area_percent_of_strongest": "<1", "kinetic_energy_and_motion": "O 86%"}, {"frequency_cm-1": 221, "symmetry": "E", "area_percent_of_strongest": 3, "kinetic_energy_and_motion": "O 72%, P 19%"}, {"frequency_cm-1": 243, "symmetry": "T2", "area_percent_of_strongest": "<1", "kinetic_energy_and_motion": "O 50%, P 29%, Li 16%"}, {"frequency_cm-1": 295, "symmetry": "A1", "area_percent_of_strongest": 7, "kinetic_energy_and_motion": "O 78%, Li 22%"}, {"frequency_cm-1": 312, "symmetry": "E", "area_percent_of_strongest": "<1", "kinetic_energy_and_motion": "O 79%"}, {"frequency_cm-1": 314, "symmetry": "T2", "area_percent_of_strongest": 3, "kinetic_energy_and_motion": "O 69%, Li 26%"}, {"frequency_cm-1": 326, "symmetry": "T2", "area_percent_of_strongest": 1, "kinetic_energy_and_motion": "Li 85%"}, {"frequency_cm-1": 363, "symmetry": "E", "area_percent_of_strongest": "<1", "kinetic_energy_and_motion": "Li 91%"}, {"frequency_cm-1": 390, "symmetry": "T2", "area_percent_of_strongest": "<1", "kinetic_energy_and_motion": "Li 69%, O 21%"}, {"frequency_cm-1": 392, "symmetry": "T2", "area_percent_of_strongest": 3, "kinetic_energy_and_motion": "Li 61%, O 29%"}, {"frequency_cm-1": 402, "symmetry": "E", "area_percent_of_strongest": 1, "kinetic_energy_and_motion": "Li 77%, O 22%"}, {"frequency_cm-1": 402, "symmetry": "A1", "area_percent_of_strongest": "<1", "kinetic_energy_and_motion": "Li 72%, O 28%"}, {"frequency_cm-1": 474, "symmetry": "T2", "area_percent_of_strongest": "<1", "kinetic_energy_and_motion": "O 67%"}, {"frequency_cm-1": 506, "symmetry": "E", "area_percent_of_strongest": 9, "kinetic_energy_and_motion": "O 76%"}, {"frequency_cm-1": 520, "symmetry": "T2", "area_percent_of_strongest": 2, "kinetic_energy_and_motion": "O 57%, Be 22%"}, {"frequency_cm-1": 546, "symmetry": "E", "area_percent_of_strongest": "<1", "kinetic_energy_and_motion": "O 84%"}, {"frequency_cm-1": 551, "symmetry": "A1", "area_percent_of_strongest": 26, "kinetic_energy_and_motion": "O 95%"}, {"frequency_cm-1": 553, "symmetry": "T2", "area_percent_of_strongest": 2, "kinetic_energy_and_motion": "O 57%, Be 25%, P 17%"}, {"frequency_cm-1": 579, "symmetry": "T2", "area_percent_of_strongest": 12, "kinetic_energy_and_motion": "O 66%, P 19%"}, {"frequency_cm-1": 619, "symmetry": "E", "area_percent_of_strongest": "<1", "kinetic_energy_and_motion": "O 88%"}, {"frequency_cm-1": 743, "symmetry": "T2", "area_percent_of_strongest": "<1", "kinetic_energy_and_motion": "Be 77%, O 19%; stretches Be–O"}, {"frequency_cm-1": 752, "symmetry": "E", "area_percent_of_strongest": "<1", "kinetic_energy_and_motion": "Be 68%, O 26%; stretches Be–O"}, {"frequency_cm-1": 789, "symmetry": "T2", "area_percent_of_strongest": "<1", "kinetic_energy_and_motion": "Be 59%, O 33%; stretches Be–O"}, {"frequency_cm-1": 809, "symmetry": "T2", "area_percent_of_strongest": "<1", "kinetic_energy_and_motion": "Be 58%, O 36%; stretches Be–O"}, {"frequency_cm-1": 1004, "symmetry": "A1", "area_percent_of_strongest": 100, "kinetic_energy_and_motion": "O 100%; stretches P–O"}, {"frequency_cm-1": 1034, "symmetry": "T2", "area_percent_of_strongest": 7, "kinetic_energy_and_motion": "O 61%, P 39%; stretches P–O"}, {"frequency_cm-1": 1035, "symmetry": "E", "area_percent_of_strongest": "<1", "kinetic_energy_and_motion": "O 84%; stretches P–O and Be–O"}, {"frequency_cm-1": 1051, "symmetry": "T2", "area_percent_of_strongest": 1, "kinetic_energy_and_motion": "O 56%, P 43%; stretches P–O"}, {"frequency_cm-1": 1071, "symmetry": "T2", "area_percent_of_strongest": 8, "kinetic_energy_and_motion": "O 57%, P 42%; stretches P–O"}, {"frequency_cm-1": 1133, "symmetry": "E", "area_percent_of_strongest": 4, "kinetic_energy_and_motion": "O 60%, P 39%; stretches P–O"}], "optical_modes_by_where_symmetry_allows_them": {"Raman": "4A1 + 10E", "Raman and infrared": "18T2", "neither Raman nor infrared": "6A2 + 17T1"}, "mean_electronic_permittivity": 2.41}, "structure": {"cell": {"a": 8.013}, "sites": [["Li", "8e", 0.1745, 0.1745, 0.1745], ["Be", "6c", 0.25, 0.5, 0], ["P", "6d", 0.25, 0, 0.5], ["O", "24i", 0.085, 0.3649, 0.6434], ["Cl", "2a", 0, 0, 0]], "relaxed_in": "r²SCAN", "starting_structure": "a measured one from the Crystallography Open Database"}, "ground_state": {"method": "r²SCAN", "program": "dft", "energy_above_hull_meV_per_atom": 0, "magnetic_order": "none"}, "notes_on_the_results": {"notes": ["In the vibration at 1004 cm⁻¹, with the largest move of an atom taken as 0.1 Å, the first-order changes of length include +0.10 Å for P–O (1.54 Å long), −0.07 Å for Be–O (1.62 Å long) and −0.03 Å for Li–O (1.97 Å long)."]}, "run_times": {"this_property": ["r²SCAN DFPT Γ-point phonons, permittivity and Born charges with their ground state (46 atoms, 3×3×3 k-mesh, further k-points of its own for the field's response): 65 s on 16 vCPUs (AMD EPYC).", "r²SCAN DFPT Raman tensors and χ⁽²⁾ with their ground state (46 atoms, 2×2×2 k-mesh, 3×3×3 k-mesh for the density and further k-points of its own for the field's response): 49 s on 16 vCPUs (AMD EPYC).", "Together these used 30 vCPU-minutes."]}}